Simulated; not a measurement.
{"formula": "Cu3TiO4", "space_group": "P2_1/c", "property": "refractive index and optical absorption", "method": {"name": "r²SCAN+U by independent particles, moved to HSE06's gap, without excitons, local fields, phonons or spin–orbit coupling", "program": "dft", "known_error": "We have no test on magnets, and in our tests on 54 other crystals with direct gaps over 1.2 eV, it missed the refractive index measured below the gap by 3% on average."}, "notes": ["The onsets share the error of HSE06's gap. In our tests on nine magnetic oxides of copper, HSE06's gap was always wider than the measured one, by 1.4 eV on average.", "The remaining notes are on the crystal's structure and ground state.", "r²SCAN binds monovalent Cu in oxides too weakly against divalent Cu and the metal, by about 0.1 eV for each Cu atom in our test against measurement. So it makes Cu₂O unstable against CuO and Cu, though the real one is stable.", "r²SCAN+U can choose the wrong magnetic order, or give one to a crystal that really has none."], "caution": "Some of these results are doubtful; see the notes after them.", "structure": {"cell": {"a": 3.06, "b": 11.43, "c": 5.845, "beta": 116.87}, "sites": [["Cu", "2a", 0, 0, 0], ["Cu", "4e", 0.3042, 0.2493, 0.329], ["Ti", "2c", 0, 0, 0.5], ["O", "4e", 0.2447, 0.0931, 0.8057], ["O", "4e", 0.3552, 0.0891, 0.3425]], "relaxed_in": "r²SCAN+U (U = 1.4 eV on Ti)", "starting_structure": "a calculated one from the Materials Project"}, "values": {"refractive_index_at_long_wavelengths": 2.59, "electronic_permittivity": 6.72, "refractive_index_at_589_nm": 3.03, "refractive_index_at_589_nm_by_polarisation": {"nearly perpendicular to the bc plane": 2.81, "along b": 2.91, "at 8° from c": 3.35}, "birefringence_at_long_wavelengths": 0.28, "birefringence_at_589_nm": 0.544, "abbe_number": null, "onset_of_direct_absorption_at_1_per_μm_eV": 2.28, "onset_above_band_gap_eV": 0.07, "onset_of_direct_absorption_at_10_per_μm_eV": 2.35, "direct_absorption_at_589_nm_per_μm": 0, "efficiency_of_an_ideal_solar_cell_0.5_μm_thick_by_direct_absorption_percent": 16.3}, "ground_state": {"method": "r²SCAN+U", "program": "dft", "energy_above_hull_meV_per_atom": 65, "magnetic_order": "antiferromagnetic"}, "notes_on_the_results": {"notes": ["Every transition is moved up by 1.40 eV, which makes the least direct gap 2.27 eV, as in HSE06. The band gap in HSE06 is 2.21 eV, and without phonons nothing is absorbed between the two.", "The transition across r²SCAN+U's least direct gap is forbidden or nearly so: its Kane energy 2|p|²/m is under 0.01 eV. The first transition at that point whose mean Kane energy is 1 eV or more lies 3.00 eV higher. But absorption is strong just above that gap, so the transition across the least direct gap doesn't describe the edge.", "The polarisations' onsets lie close together: their spread, from where one reaches 1 per μm to where all do, is 0.02 eV.", "Up to 9 eV, the mean ε₂, smoothed, has peaks of 4.3 at 2.5 eV, 7.6 at 3.6 eV and 8.5 at 5.4 eV.", "The mean index rises by 0.2891 from 656 to 486 nm, for an Abbe number of 7.1, which doesn't count, since the crystal absorbs at or near those wavelengths.", "Sunlight (AM1.5G) offers 10.4 mA/cm² above the band gap of 2.21 eV, of which a film 500 nm thick on a mirror, with no reflection at its front, absorbs 9.3 by direct transitions. With only the radiative loss of a perfect absorber with that gap, a film's efficiency would be 16.3%. That is as uncertain as the absorption near the edge.", "The shift exceeds the gap that it corrects, so the strength of the absorption near the edge is uncertain. Where that absorption is strong, the index is uncertain too, even at long wavelengths. In a magnet one shift for all transitions is crude, and those within an ion's own shell, which colour many such crystals, are missing.", "The remaining notes are on the crystal's structure and ground state.", "Started from a learned potential's guess instead, DFT relaxes the crystal into another form, with space group Pnnm and 11.72 Å³ per atom, which is 29 meV per atom lower.", "Another structure of this formula, one from the Materials Project in space group Pnnm, lies 29 meV per atom below the crystal.", "The crystal has moments on Cu, which has no U, and in our tests on such compounds the gap in r²SCAN+U was typically a third of HSE06's."]}, "run_times": {"this_property": ["HSE06 single point with band energies (32 atoms, 20 k-points, bands at 10 k-points, spin-polarised): 5.0 min on 16 vCPUs (AMD EPYC).", "r²SCAN+U single point with independent-particle optics, 2 runs (32 atoms, 126 k-points, spin-polarised): 2.4 min (1 k-point for the optics, 60 empty bands) and 95 min (104 empty bands) on 16 vCPUs (AMD EPYC).", "Together these used 27 vCPU-hours."]}}